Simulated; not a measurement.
{"formula": "ZnIn2TeSe3", "space_group": "P1", "property": "band gap", "method": {"name": "HSE06, without phonons or spin–orbit coupling, but for the values that name the coupling", "program": "dft", "known_error": "In our tests on 150 semiconductors to which it gave 1 to 4 eV, HSE06 missed the measured gap by 0.3 eV on average, and was up to about 1 eV too narrow in ionic ones."}, "notes": ["The change that spin–orbit coupling makes to the gap is from HSE06 made self-consistent with it.", "In our tests on 16 gaps under 4 eV, HSE06 with the coupling was 0.2 eV narrower than measured on average, and it can be 1 eV narrower in an ionic crystal."], "values": {"band_gap_eV": 1.66, "gap_type": "direct", "valence_top_at": "Γ", "conduction_bottom_at": "Γ", "least_direct_gap_eV": 1.66, "band_gap_with_spin_orbit_eV": 1.54, "least_direct_gap_with_spin_orbit_eV": 1.54}, "structure": {"cell": {"a": 5.817, "b": 5.836, "c": 7.105, "alpha": 113.3, "beta": 113.18, "gamma": 90.82}, "sites": [["Zn", "1a", 0, 0, 0], ["In", "1a", 0.2588, 0.7745, 0.5139], ["In", "1a", 0.4881, 0.5154, 0.0026], ["Te", "1a", 0.8619, 0.3536, 0.2822], ["Se", "1a", 0.0892, 0.1414, 0.7466], ["Se", "1a", 0.385, 0.9214, 0.26], ["Se", "1a", 0.6464, 0.6243, 0.7455]], "relaxed_in": "r²SCAN+rVV10", "starting_structure": "a calculated one from the Open Quantum Materials Database"}, "ground_state": {"method": "r²SCAN+rVV10", "program": "dft", "energy_above_hull_meV_per_atom": 9, "band_gap_eV": 1.24, "band_gap_with_spin_orbit_eV": 1.14, "magnetic_order": "none"}, "run_times": {"this_property": ["HSE06 single point with band energies (7 atoms, 100 k-points, bands at 3 k-points): 48 s on 16 vCPUs (AMD EPYC).", "HSE06 single point (7 atoms, 3×3×3 k-mesh): 11 s on 16 vCPUs (AMD EPYC).", "HSE06+SOC single point (7 atoms, 3×3×3 k-mesh): 67 s on 16 vCPUs (AMD EPYC).", "Together these used 34 vCPU-minutes."]}}